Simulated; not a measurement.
{"material": "Nb5Ge3", "space_group": "I4/mcm (140)", "method": "Plane-wave PAW DFT in our DFT code, on a perfect, fully ordered crystal, which may really be disordered, or stable only at another pressure or temperature. The main method, r²SCAN, relaxed it at 0 K within its space group, and searched its primitive cell for a lower electronic or magnetic state. Its Fermi surface is in r²SCAN, PBEsol, LAK (the meta-GGA of Lebeda, Aschebrock and Kümmel), HSE06 and r²SCAN with spin–orbit coupling, all from that structure and any moments, with no further search. Spin–orbit coupling is left out unless it's named. The interpolated bands were cut into sheets at a row of energies, for a thermal mean at 295 K, and Chambers's formula was summed over the electrons' semiclassical orbits on them, without magnetic breakdown. Except in any section on phonons, the scattering isn't calculated. Every state is assumed to have either the same mean free path λ or the same relaxation time, whose size then cancels from the weak-field Hall coefficient. In r²SCAN, PBEsol, LAK, HSE06 and r²SCAN with spin–orbit coupling the sheets are the program's coarser ones, since the run with the usual ones failed. The Hall tensors for assumed scattering in r²SCAN, PBEsol, LAK, HSE06 and r²SCAN with spin–orbit coupling, at 295 K, and any bands' parts of them, come instead from further runs, in which our own code summed the weak-field limit of Chambers's formula over the sheets' triangles, with no orbits. Those sheets were cut at the usual accuracy.", "definitions": "The Hall tensor R is that of E = (R B) × J, and is negative for electrons. Its mean is a third of its trace. The Hall density is 1/|eR|, from that mean, and counts the carriers only for a single round pocket. ρλ is the resistivity times an equal path, and its mean is that of the mean conductivity. The Hall mobility is the size of the mean R over the mean resistivity, so in an anisotropic metal it mixes directions. It's left out where the anisotropy is extreme, or puts it above the mobility for every choice of axes. The ballistic conductance is per area of the named plane. x lies along a, y in the plane of a and b, and z at right angles to both.", "tests": "Our tests, as shares of a Hall tensor's largest component (or of 0.5e-10 m³/C, if that is more), for assumed scattering: in the main method, finer meshes and sheets moved about 4,000 metals' tensors at 0 K by a median 0.3%, about one in 100 by over 10%, and the worst by 56%. Our own sum over the triangles stands in for the orbits where the usual sheets failed, where ρλ differs over tenfold between directions, or where the tensors at 0 and 295 K lie very far apart. In PBEsol, VASP with BoltzTraP2 repeated 131 cells of up to 8 atoms within a median 2.5% for equal paths and 5% for equal times, though a tenth were over about 20% off, and the worst 73%. The finer settings moved the mean transverse magnetoresistance at 100 T nm by a median 0.3% of itself and up to 20%, where it's over 0.001%. HSE06's k-mesh is twice as coarse as the others', and neither it nor the phonons' meshes were tested.", "lab_check": "Our Hall coefficients missed their lab check, which was fixed beforehand for equal paths. In 15 nonmagnetic compounds at room temperature, two of them silicides and none an aluminide, the main method's differed from the measured ones by a median 59%, with one sign wrong, and 5 of 14 elements' signs were wrong too. For equal times the compounds' differed by 57%, with no sign wrong. With the phonons' own scattering they differed by 39%, with no sign wrong, in the 14 that gave a value. Most of the measurements are of films or were read off figures, and three doubtful ones were left out. Other studies of three of our worst misses, which we looked for only afterwards, differ from those used by up to tenfold and lie nearer to ours, so these figures may overstate our errors up to twofold.", "series": ["The Ge–Nb system: Hall coefficients", "Crystals in I4/mcm with 2+4 Ge and 2+8 X in the primitive cell: Hall coefficients", "Crystals in I4/mcm with 2+8 Nb and 2+4 X in the primitive cell: Hall coefficients"], "doubts": ["Some of these results are doubtful; see the notes after them."], "with_the_phonons'_scattering": "Its phonons weren't calculated, so its stability is unchecked too.", "Hall_coefficient_at_295_K_for_assumed_scattering_1e-10_m3_C": {"r²SCAN": {"equal_mean_free_paths": {"field along a": -4.46, "field along c": -2.65, "mean": -3.85}, "equal_relaxation_times": {"field along a": -11.0, "field along c": -5.67, "mean": -9.19}}, "PBEsol": {"equal_mean_free_paths": {"field along a": -4.61, "field along c": -4.59, "mean": -4.61}, "equal_relaxation_times": {"field along a": -11.0, "field along c": -5.94, "mean": -9.32}}, "LAK": {"equal_mean_free_paths": {"field along a": -3.89, "field along c": -1.76, "mean": -3.18}, "equal_relaxation_times": {"field along a": -11.2, "field along c": -6.01, "mean": -9.47}}, "HSE06": {"equal_mean_free_paths": {"field along a": -2.23, "field along c": 0.392, "mean": -1.36}, "equal_relaxation_times": {"field along a": -10.8, "field along c": -4.89, "mean": -8.81}}, "r²SCAN with spin–orbit coupling": {"equal_mean_free_paths": {"field along a": -5.45, "field along c": -0.05, "mean": -3.65}, "equal_relaxation_times": {"field along a": -13.5, "field along c": -4.01, "mean": -10.3}}}, "its_mean_for_equal_paths": {"sign": "All 5 methods with a value have it negative, though they share that assumption.", "range_across_methods_1e-10_m3_C": 3.25, "as_percent_of_their_mean_size": 98.0}, "from_that_mean": {"r²SCAN": {"sign": "as of electrons", "Hall_density_1e22_per_cm3": 1.62, "Hall_density_per_atom": 0.27, "Hall_mobility_for_each_nm_of_path_cm2_V_s": 1.76}, "PBEsol": {"sign": "as of electrons", "Hall_density_1e22_per_cm3": 1.36, "Hall_density_per_atom": 0.226, "Hall_mobility_for_each_nm_of_path_cm2_V_s": 2.15}, "LAK": {"sign": "as of electrons", "Hall_density_1e22_per_cm3": 1.96, "Hall_density_per_atom": 0.327, "Hall_mobility_for_each_nm_of_path_cm2_V_s": 1.38}, "HSE06": {"sign": "as of electrons", "Hall_density_1e22_per_cm3": 4.59, "Hall_density_per_atom": 0.765, "Hall_mobility_for_each_nm_of_path_cm2_V_s": 0.548}, "r²SCAN with spin–orbit coupling": {"sign": "as of electrons", "Hall_density_1e22_per_cm3": 1.71, "Hall_density_per_atom": 0.285, "Hall_mobility_for_each_nm_of_path_cm2_V_s": 1.53}}, "by_band_in_r²SCAN_for_equal_paths": {"about": "The bands near the Fermi level, upwards in energy, but for those with next to no part. Two that a screw axis sticks together on a face of the zone count as one.", "bands": [{"percent_of_the_conductivity": 0.0, "part_of_the_mean_Hall_coefficient_1e-10_m3_C": 0.046}, {"percent_of_the_conductivity": 0.6, "part_of_the_mean_Hall_coefficient_1e-10_m3_C": 0.377}, {"percent_of_the_conductivity": 54.2, "part_of_the_mean_Hall_coefficient_1e-10_m3_C": 6.04}, {"percent_of_the_conductivity": 39.2, "part_of_the_mean_Hall_coefficient_1e-10_m3_C": -6.47}, {"percent_of_the_conductivity": 5.9, "part_of_the_mean_Hall_coefficient_1e-10_m3_C": -3.84}, {"percent_of_the_conductivity": 0.0, "part_of_the_mean_Hall_coefficient_1e-10_m3_C": -0.006}]}, "magnetoresistance": {"about": "The rise of the resistivity in a field, in % and to no finer than 0.001, for equal paths. It depends only on the field times the path. A mean is over fields and currents along x, y and z. These values have no lab check.", "transverse_mean": {"r²SCAN": {"100 T nm": 4.4, "1000 T nm": 68.0}, "PBEsol": {"100 T nm": 4.2, "1000 T nm": 67.0}, "LAK": {"100 T nm": 4.6, "1000 T nm": 72.0}, "HSE06": {"100 T nm": 4.5, "1000 T nm": 70.0}, "r²SCAN with spin–orbit coupling": {"100 T nm": 3.6, "1000 T nm": 66.0}}, "longitudinal_mean": {"r²SCAN": {"100 T nm": 1.6, "1000 T nm": 24.0}, "PBEsol": {"100 T nm": 1.5, "1000 T nm": 23.0}, "LAK": {"100 T nm": 1.8, "1000 T nm": 24.0}, "HSE06": {"100 T nm": 1.9, "1000 T nm": 24.0}, "r²SCAN with spin–orbit coupling": {"100 T nm": 1.2, "1000 T nm": 22.0}}, "in_r²SCAN_at_100_T_nm": {"field along x": {"current along x": 1.9, "current along y": 4.1, "current along z": 4.6}, "field along y": {"current along x": 4.1, "current along y": 1.9, "current along z": 4.6}, "field along z": {"current along x": 4.4, "current along y": 4.4, "current along z": 1.2}}}, "Fermi_surface": {"r²SCAN": {"rho_lambda_1e-16_ohm_m2": {"along a": 20.3, "along c": 26.3, "mean": 21.9}, "mean_speed_1e5_m_s": 3.62, "ballistic_conductance_1e15_S_m2": {"(001)": 0.285, "(100)": 0.345, "(110)": 0.359, "(101)": 0.315, "(111)": 0.328}}, "PBEsol": {"rho_lambda_1e-16_ohm_m2": {"along a": 20.0, "along c": 24.8, "mean": 21.4}, "mean_speed_1e5_m_s": 3.48, "ballistic_conductance_1e15_S_m2": {"(001)": 0.301, "(100)": 0.351, "(110)": 0.365, "(101)": 0.327, "(111)": 0.339}}, "LAK": {"rho_lambda_1e-16_ohm_m2": {"along a": 21.2, "along c": 28.2, "mean": 23.1}, "mean_speed_1e5_m_s": 3.57, "ballistic_conductance_1e15_S_m2": {"(001)": 0.267, "(100)": 0.331, "(110)": 0.342, "(101)": 0.298, "(111)": 0.311}}, "HSE06": {"rho_lambda_1e-16_ohm_m2": {"along a": 22.5, "along c": 31.2, "mean": 24.8}, "mean_speed_1e5_m_s": 3.97, "ballistic_conductance_1e15_S_m2": {"(001)": 0.245, "(100)": 0.309, "(110)": 0.321, "(101)": 0.274, "(111)": 0.287}}, "r²SCAN with spin–orbit coupling": {"rho_lambda_1e-16_ohm_m2": {"along a": 22.3, "along c": 27.9, "mean": 23.9}, "mean_speed_1e5_m_s": 3.38, "ballistic_conductance_1e15_S_m2": {"(001)": 0.266, "(100)": 0.318, "(110)": 0.325, "(101)": 0.293, "(111)": 0.303}}}, "at_0_K": {"Hall_coefficient_1e-10_m3_C": {"r²SCAN": {"equal_mean_free_paths": {"field along a": -0.902, "field along c": -2.47, "mean": -1.43}, "equal_relaxation_times": {"field along a": -9.21, "field along c": -4.98, "mean": -7.8}}}, "largest_change_of_a_component_with_finer_meshes_and_sheets_in_r²SCAN": {"equal_mean_free_paths": {"1e-10_m3_C": 0.016, "percent_of_the_largest_component": 0.6}, "equal_relaxation_times": {"1e-10_m3_C": 0.012, "percent_of_the_largest_component": 0.1}}}, "copper_calculated_likewise": {"Hall_coefficient_at_295_K_1e-10_m3_C": {"with_the_phonons'_scattering": {"r²SCAN": -0.399, "PBEsol": -0.389, "RPBE": -0.477}, "equal_mean_free_paths": {"r²SCAN": -0.357, "PBEsol": -0.358, "LAK": -0.35, "HSE06": -0.375}, "equal_relaxation_times": {"r²SCAN": -0.452, "PBEsol": -0.453, "LAK": -0.444, "HSE06": -0.472}}, "transverse_magnetoresistance_at_100_T_nm_percent": {"r²SCAN": 0.027, "PBEsol": 0.027, "LAK": 0.027, "HSE06": 0.028}}, "structure_in_r²SCAN": {"conventional_cell": {"lengths_A": [10.1894, 10.1894, 5.1363], "angles_deg": [90.0, 90.0, 90.0]}, "primitive_vectors_A": [[-5.0947, 5.0947, 2.5681], [5.0947, -5.0947, 2.5681], [5.0947, 5.0947, -2.5681]], "fractional_sites": [["Nb", 0.75, 0.25, 0.5], ["Nb", 0.25, 0.75, 0.5], ["Nb", 0.2222, 0.0759, 0.2981], ["Nb", 0.7778, 0.9241, 0.7019], ["Nb", 0.0759, 0.7778, 0.8537], ["Nb", 0.9241, 0.2222, 0.1463], ["Nb", 0.7222, 0.4241, 0.1463], ["Nb", 0.2778, 0.5759, 0.8537], ["Nb", 0.5759, 0.7222, 0.2981], ["Nb", 0.4241, 0.2778, 0.7019], ["Ge", 0.25, 0.25, 0.0], ["Ge", 0.75, 0.75, 0.0], ["Ge", 0.6653, 0.1653, 0.8307], ["Ge", 0.3347, 0.8347, 0.1693], ["Ge", 0.1653, 0.3347, 0.5], ["Ge", 0.8347, 0.6653, 0.5]]}, "notes_on_the_results": {"doubts": ["In HSE06 the program warned of a possible lower state, with a gap or unpaired spins, though true metals can get that warning too. None was searched for.", "In r²SCAN its bands' parts of the mean Hall coefficient for equal paths nearly cancel, so unequal scattering could change even its sign.", "In HSE06 the Hall tensor's terms change sharply with energy, which our row of energies may not resolve, so at 295 K it may be 10% off or more."]}, "run_times": ["r²SCAN relaxation of the crystal, with a search for lower electronic states, in our DFT code (16 atoms): 965 s on 32 vCPUs (AMD EPYC 9755).", "r²SCAN Fermi sheets at 295 K, with their orbits in a magnetic field, in our DFT code, in which at least one calculation stopped for want of memory: 592 s on 16 vCPUs (AMD EPYC).", "r²SCAN Fermi sheets at 295 K, with their orbits in a magnetic field, in our DFT code (16 atoms): 193 s on 16 vCPUs (AMD EPYC).", "r²SCAN Fermi sheets at 0 K, with their orbits in a magnetic field, in our DFT code, 2 runs (16 atoms): 112 to 115 s each on 16 vCPUs (AMD EPYC, AMD EPYC 9755).", "PBEsol Fermi sheets at 295 K, with their orbits in a magnetic field, in our DFT code, in which at least one calculation stopped for want of memory: 199 s on 16 vCPUs (Intel Xeon).", "PBEsol Fermi sheets at 295 K, with their orbits in a magnetic field, in our DFT code (16 atoms): 143 s on 16 vCPUs (Intel Xeon).", "LAK Fermi sheets at 295 K, with their orbits in a magnetic field, in our DFT code, in which at least one calculation stopped for want of memory: 477 s on 16 vCPUs (Intel Xeon).", "LAK Fermi sheets at 295 K, with their orbits in a magnetic field, in our DFT code (16 atoms): 193 s on 16 vCPUs (AMD EPYC 9755).", "HSE06 Fermi sheets at 295 K, with their orbits in a magnetic field, in our DFT code, in which at least one calculation stopped for want of memory: 237 s on 16 vCPUs (AMD EPYC).", "HSE06 Fermi sheets at 295 K, with their orbits in a magnetic field, in our DFT code (16 atoms): 111 s on 16 vCPUs (AMD EPYC).", "r²SCAN with spin–orbit coupling Fermi sheets at 295 K, with their orbits in a magnetic field, in our DFT code, in which at least one calculation stopped for want of memory: 592 s on 16 vCPUs (AMD EPYC).", "r²SCAN with spin–orbit coupling Fermi sheets at 295 K, with their orbits in a magnetic field, in our DFT code (16 atoms): 319 s on 16 vCPUs (AMD EPYC 9755).", "r²SCAN Fermi sheets at 295 K, for the sum over their triangles, in our DFT code, in which at least one calculation stopped for want of memory: 134 s on 16 vCPUs (Intel Xeon).", "r²SCAN Fermi sheets at 295 K, for the sum over their triangles, in our DFT code (16 atoms): 433 s on 32 vCPUs (AMD EPYC).", "PBEsol Fermi sheets at 295 K, for the sum over their triangles, in our DFT code (16 atoms): 521 s on 16 vCPUs (AMD EPYC).", "LAK Fermi sheets at 295 K, for the sum over their triangles, in our DFT code, in which at least one calculation stopped for want of memory: 160 s on 16 vCPUs (Intel Xeon).", "LAK Fermi sheets at 295 K, for the sum over their triangles, in our DFT code (16 atoms): 698 s on 32 vCPUs (Intel Xeon).", "HSE06 Fermi sheets at 295 K, for the sum over their triangles, in our DFT code (16 atoms): 1,137 s on 16 vCPUs (AMD EPYC).", "r²SCAN with spin–orbit coupling Fermi sheets at 295 K, for the sum over their triangles, in our DFT code, in which at least one calculation stopped for want of memory: 419 s on 16 vCPUs (Intel Xeon).", "r²SCAN with spin–orbit coupling Fermi sheets at 295 K, for the sum over their triangles, in our DFT code (16 atoms): 1,259 s on 32 vCPUs (AMD EPYC)."]}